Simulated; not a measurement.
{"formula": "LaRuAsF", "space_group": "P4/nmm", "property": "orbital make-up of the electronic states", "method": {"name": "r²SCAN, with Löwdin's projections of the states", "program": "our DFT code", "known_error": "In our tests on 61 crystals, our DFT code and VASP agreed within 0.05 eV on a centre and 1 point on a share nine times in ten, but another choice of orbitals often changes a share by 10 to 60% of itself, and typically moves a centre by 0.1 eV, or by 0.3 for an early metal's d and 0.7 for a metal's p."}, "notes": ["Our DFT code projects the states on free atoms' orbitals, made orthogonal by Löwdin's method, and our own script averages over energy, so counts and shares are approximate.", "A shell's centre is the mean energy of the middle 80% of its filled states, over all its element's atoms, and its marks are the means around their 10% and 90% points. Its count includes its share of the bonds, so a formally empty shell has one too.", "What a shell has below the lowest energy that is counted, as in the 2s bands of N, O and F, is left out, so its count can be short.", "Energies are from the Fermi level, and states are counted down to −12 eV, or −17 for As 4s. A shell may have gaps between its marks, so its centre is a mean and needn't be a level. Weight in a distant band can pull a mark far out, and the centre too.", "Densities of states are of both spins, and are converged to about 5%, except beside narrow peaks and in dips. Those at the Fermi level are averaged over about 0.1 eV, so beside a steep edge they take in its tail.", "The rest of the states lies in shells that aren't named, such as most elements' outer s, or in no orbital, as between the atoms. Most metals' empty p shells aren't projected on, so their neighbours' counts and shares take in part of that weight.", "The d shell of La is wide enough to take in part of the neighbours' states, so its weight in the filled states and at the Fermi level can be too high.", "The f shell of La is empty in the free atom, so its count is mixed in from other states, and its weight in the filled states and at the Fermi level depends much on the projection."], "caution": "The crystal's structure or ground state is in some doubt; see the notes after the results.", "values": {"filled_shells": {"La 5d": {"electrons_per_atom": 1.5, "centre_eV": -3.82, "lower_mark_eV": -8.3, "upper_mark_eV": -0.2}, "La 4f": {"electrons_per_atom": 0.2, "centre_eV": -2.67, "lower_mark_eV": -7.7, "upper_mark_eV": -0.1}, "Ru 4d": {"electrons_per_atom": 7.4, "centre_eV": -2.65, "lower_mark_eV": -5.1, "upper_mark_eV": -0.9}, "As 4s": {"electrons_per_atom": 1.5, "centre_eV": -12.05, "lower_mark_eV": -12.5, "upper_mark_eV": -9.2}, "As 4p": {"electrons_per_atom": 3.5, "centre_eV": -4.3, "lower_mark_eV": -5.7, "upper_mark_eV": -1.9}, "F 2p": {"electrons_per_atom": 5.5, "centre_eV": -7.67, "lower_mark_eV": -8.1, "upper_mark_eV": -7.1}}, "states_at_the_fermi_level_per_eV_per_atom": 0.61, "mean_states_per_eV_per_atom_in_ranges_from_the_fermi_level": {"−1.5 to 0 eV": 0.47, "−0.3 to 0 eV": 0.46, "0 to 0.3 eV": 0.53, "0 to 1.5 eV": 0.51}, "shares_at_the_fermi_level_percent": {"La 5d": 40, "Ru 4d": 28, "As 4p": 11, "La 4f": 10, "F 2p": 2, "the rest": 9}, "states_at_the_fermi_level_per_eV_per_atom_of_its_element": {"La 5d": 0.98, "La 4f": 0.25, "Ru 4d": 0.67, "As 4s": 0.01, "As 4p": 0.26, "F 2p": 0.045}}, "structure": {"origin_choice": 2, "cell": {"a": 4.162, "c": 8.281}, "sites": [["La", "2c", 0.25, 0.25, 0.3124], ["Ru", "2a", 0.75, 0.25, 0], ["As", "2c", 0.25, 0.25, 0.8456], ["F", "2b", 0.75, 0.25, 0.5]], "relaxed_in": "r²SCAN", "starting_structure": "a calculated one from the Alexandria database"}, "ground_state": {"method": "r²SCAN", "program": "our DFT code", "energy_above_hull_meV_per_atom": 37, "magnetic_order": "ferromagnetic", "kind_of_order_is_decided_in_this_method": false}, "notes_on_the_results": {"notes": ["Within 1.5 eV of the Fermi level the density of states, per eV and atom and averaged over about 0.1 eV, is highest (0.87) at +1.25 eV. It stays above half of that from +0.83 to +1.43 eV. Within 1.5 eV of the Fermi level it is lowest (0.14) at +0.60 eV.", "The remaining notes are on the crystal's structure and ground state.", "The magnetic order is undecided, since the lowest states are too close to rank with confidence. DFT often gives a metal weak moments that the real one lacks, so this one's may not be real."]}, "run_times": {"this_property": ["Our DFT code, r²SCAN single point with density of states, 2 runs (8 atoms, 2,048-point k-mesh for the density of states, spin-polarised): 23 s (405 k-points) and 44 s (1,183 k-points) on 16 vCPUs (AMD EPYC)."]}}